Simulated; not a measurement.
{"formula": "LuFe2O4", "space_group": "R-3m", "property": "relaxed structure and ground state", "method": {"name": "optB86b-vdW", "program": "VASP 6.6.1", "in_general": "The crystal is relaxed with density functional theory in VASP, a plane-wave PAW code, using optB86b-vdW, a nonlocal van der Waals functional, with spin. DFT starts from a learned potential's guess (PET-MAD or PET-OMat) where that lies near the starting structure, and from the starting structure too where the guess goes far. A few collinear magnetic orders are tried wherever a moment survives, and the relaxation keeps the starting symmetry unless such an order lowers it. All this is at 0 K, for perfectly ordered crystals, without zero-point energy, spin–orbit coupling or a Hubbard U. VASP gives the energies, forces and stresses, and our own optimiser moves the atoms and the cell, with the stress corrected for the finite cutoff.", "caveats": ["This functional's exchange is a GGA's, which makes a magnetic insulator's gap far too narrow, or closes it. In our test rev-vdW-DF2 gave NiCl₂ 1.0 eV, where HSE06 gave 4.2.", "The ground state's runs didn't search the filling of the open d or f shell, so a state of lower energy, perhaps with a gap, may have been missed."]}, "notes": ["This functional's exchange is a GGA's, which makes a magnetic insulator's gap far too narrow, or closes it. In our test rev-vdW-DF2 gave NiCl₂ 1.0 eV, where HSE06 gave 4.2."], "caution": "Some of these results are doubtful; see the notes after them.", "values": {"volume_Å3_per_atom": 12.02, "density_g_per_cm3": 6.92, "band_gap_eV": 0.0, "magnetic_order": "antiferromagnetic", "net_spin_moment_μB_per_formula_unit": 0.0, "largest_atomic_spin_moment_μB": 3.34}, "structure": {"cell": {"a": 3.408, "c": 25.102}, "sites": [["Lu", "3a", 0, 0, 0], ["Fe", "6c", 0, 0, 0.2128], ["O", "6c", 0, 0, 0.1269], ["O", "6c", 0, 0, 0.2913]], "relaxed_in": "optB86b-vdW", "starting_structure": "a calculated one from the Materials Project", "before_relaxation": {"space_group": "R-3m", "cell": {"a": 3.471, "c": 25.368}, "sites": [["Lu", "3a", 0, 0, 0], ["Fe", "6c", 0, 0, 0.2143], ["O", "6c", 0, 0, 0.1284], ["O", "6c", 0, 0, 0.293]]}}, "notes_on_the_results": {"notes": ["Relaxed LuFe₂O₄: space group R-3m, 7 atoms in the primitive cell, 12.02 Å³ per atom, 6.92 g/cm³", "Neighbours: Lu has 6 O at 2.23 Å [LuO₆ octahedron, angles 80 to 100°]. Fe has 5 O (4 at 1.97 and 1 at 2.16 Å) [FeO₅ trigonal bipyramid]. O1 has 4 Fe (3 at 1.97 and 1 at 2.16 Å). O2 has 1 Fe at 1.97 Å and 3 Lu at 2.23 Å. The shortest Fe–Fe distance is 3.04 Å, Lu–Lu 3.41 Å and Lu–Fe 3.61 Å.", "Elemental Fe couldn't be calculated in optB86b-vdW, so there is no formation energy.", "Magnetism: undecided, since the states that were compared may fill their orbitals differently. The results here are for the one that ends lowest, which is antiferromagnetic, with no net moment. Spins are opposed in 1/3 of the Fe–Fe pairs at 3.04 Å and in 2/3 at 3.41 Å. The spins form alternating (012) layers, 2.9 Å apart. The moments within atomic spheres, whose radii are about 0.4 of each atom's shortest bond and so grow with it, are Fe ±3.34, O1 ±0.14, O2 ±0.09 μB.", "This is the lowest state found from 15 collinear starts. On the structure relaxed from parallel spins, rougher runs with fewer k-points give the states these energies in meV per Fe, by the share of Fe–Fe pairs that are opposed: 1/3 at 3.05 Å, 2/3 at 4.60 Å and 2/3 at 6.31 Å, −126; 1/3 at 3.05 Å, 2/3 at 4.60 Å and 1/3 at 6.31 Å, −125; this order (1/3 at 3.05 Å, all at 4.60 Å and 1/3 at 6.31 Å), −124; 1/3 at 3.05 Å, all at 4.60 Å and 2/3 at 6.31 Å, −124; parallel, 0; all at 3.05 Å, all at 4.60 Å and all at 6.31 Å, +32. With each relaxed and with the full k-points, this state lies 156 meV per Fe below parallel spins. The order that is lowest in the list ends 6.6 meV per Fe above this one. The list leaves out further states, from −78 up.", "This order drops a symmetry axis through the Fe ions, whose partly filled d level can then take a filling of its orbitals that parallel spins may have missed. So its difference from parallel spins may not be a coupling of the spins and isn't counted as one, and the order is in doubt.", "This order strains the crystal by up to 0.9% and shifts atoms by up to 0.09 Å, which is averaged out in the structure above. Before that averaging, Fe has 5 O at 1.96 to 2.16 Å.", "Band gap (optB86b-vdW): none, as the valence and conduction bands overlap, by at least 0.15 eV. The density of states at the Fermi level, averaged over about 0.1 eV, is 0.22 per eV per atom."], "on_the_method": {"caveats": ["This order drops a symmetry axis through the Fe ions, whose partly filled d level can then take a filling of its orbitals that parallel spins may have missed. So its difference from parallel spins may not be a coupling of the spins and isn't counted as one, and the order is in doubt."]}}, "run_times": {"this_calculation": ["VASP, optB86b-vdW single point, 19 runs: from 34 s (7 atoms, 98 k-points, spin-polarised, light settings) to 13 min (14 atoms, 400 k-points, spin-polarised) on 16 vCPUs, summing to 44 min.", "VASP, optB86b-vdW single point, 3 runs (28 atoms, spin-polarised): from 6.2 min (64 k-points, light settings) to 28 min (200 k-points) on 32 vCPUs, summing to 45 min.", "The learned potential PET-OMat, finite-difference Hessian to precondition DFT's relaxation, 3 runs: from 7 s (7 atoms) to 11 s (28 atoms) on 4 vCPUs (Intel Xeon), summing to 27 s.", "VASP, optB86b-vdW relaxation, 2 runs (spin-polarised): 4.6 min (7 atoms, 338 k-points, 4 steps) and 20 min (14 atoms, 120 k-points, 6 steps) on 16 vCPUs (AMD EPYC).", "VASP, optB86b-vdW relaxation (28 atoms, 32 k-points, spin-polarised, 6 steps): 26 min on 32 vCPUs (AMD EPYC).", "VASP, optB86b-vdW single point with band energies (14 atoms, 400 k-points, bands at 913 k-points, spin-polarised): 94 min on 16 vCPUs (AMD EPYC).", "Together these used 81 vCPU-hours."]}}